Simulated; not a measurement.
{"formula": "MnNi2Pt", "space_group": "P4/mmm", "property": "relaxed structure and formation energy", "method": {"name": "r²SCAN", "program": "dft", "known_error": "On magnetic metals in our tests, it missed measured formation enthalpies by 0.08 eV per atom and volumes by 2% on average. Its competing phases and elements may have used any of our builds. Put on one zero, their energies agreed within 0.13 meV per atom in nine of ten, but about one magnetic run in fifty ended in another state."}, "notes": ["A learned potential took the relaxation's first steps, and DFT finished it. No distortion of lower symmetry was looked for, except any that an order of spins or orbitals brings, so the crystal may be unstable against one.", "The values with spin–orbit coupling rest on a further run, with no atom moved and the spins started along c. All the others leave it out.", "The hull is built from a list of measured and predicted phases of these elements, in the same method. Most of those were relaxed by a learned potential and then loosely by DFT, which in a few left the potential's cell as it was.", "In our tests the cohesive energies of 22 transition metals missed by 0.4 eV per atom on average, and a compound carries its elements' errors in proportion.", "The states at the Fermi level are averaged over about 0.1 eV.", "The formation energy is relative to antiferromagnetic δ-Mn (lower in r²SCAN than its usual form), ferromagnetic fcc Ni and fcc Pt.", "Our list of phases has no other structure of this formula, so none was compared.", "r²SCAN can give a metal moments that are too large, or that the real one lacks, and can choose the wrong order."], "structure": {"cell": {"a": 3.692, "c": 3.682}, "sites": [["Mn", "1a", 0, 0, 0], ["Ni", "2e", 0, 0.5, 0.5], ["Pt", "1c", 0.5, 0.5, 0]], "relaxed_in": "r²SCAN", "before_relaxation": {"source": "a calculated one from the Open Quantum Materials Database", "space_group": "P4/mmm", "cell": {"a": 3.692, "c": 3.693}, "sites": [["Mn", "1a", 0, 0, 0], ["Ni", "2e", 0, 0.5, 0.5], ["Pt", "1c", 0.5, 0.5, 0]]}}, "values": {"formation_energy_eV_per_atom": -0.358, "energy_above_hull_meV_per_atom": 22, "cohesive_energy_eV_per_atom": 4.91, "band_gap_eV": 0.0, "states_at_fermi_level_per_eV_per_atom": 0.47, "unenhanced_sommerfeld_coefficient_mJ_per_K2_per_mol_of_atoms": 1.11, "density_g_per_cm3": 12.15, "volume_Å3_per_atom": 12.55, "magnetic_order": "ferromagnetic", "kind_of_order_is_decided_in_this_method": true, "net_moment_μB_per_formula_unit": 5.44, "formation_energy_with_spin_orbit_eV_per_atom": -0.352, "band_gap_with_spin_orbit_eV": 0.0, "states_at_fermi_level_with_spin_orbit_per_eV_per_atom": 0.48, "dimensions_of_bonding": 3, "is_polar": false, "nearest_neighbours_Å": {"Mn–Ni": 2.61, "Ni–Pt": 2.61}, "neighbours": {"Mn": "8 Ni at 2.61 Å and 4 Pt at 2.61 Å [cuboctahedron]", "Ni": "4 Mn at 2.61 Å, 4 Pt at 2.61 Å and 4 Ni at 2.61 Å [cuboctahedron]", "Pt": "8 Ni at 2.61 Å and 4 Mn at 2.61 Å [cuboctahedron]"}, "shortest_distances_of_other_pairs_Å": {"Mn–Mn": 3.68, "Pt–Pt": 3.68}, "lowest_mixture_of_other_formulas": [{"formula": "MnPt", "space_group": "P4/mmm", "share_of_atoms": 0.5, "formation_energy_eV_per_atom": -0.76, "structure_is_from": "the Materials Project"}, {"formula": "Ni", "share_of_atoms": 0.5}], "energy_above_that_mixture_meV_per_atom": 22}, "notes_on_the_results": {"notes": ["The relaxed crystal is itself among the listed phases, one from OQMD."]}, "run_times": {"relaxation_and_ground_state": ["The learned potential PET-OMat, first guess at the structure, which DFT may not use (4 atoms): 7 s on 4 vCPUs (Intel Xeon).", "r²SCAN single point, 9 runs (spin-polarised): from 5 s (4 atoms, 180 k-points) to 25 s (8 atoms, 968 k-points) on 4 vCPUs (AMD EPYC), summing to 2.2 min.", "r²SCAN single point (16 atoms, 256 k-points, spin-polarised, light settings): 16 s on 16 vCPUs (AMD EPYC).", "r²SCAN relaxation (4 atoms, 686 k-points, spin-polarised, 5 steps): 14 s on 4 vCPUs (AMD EPYC).", "r²SCAN relaxation, 3 runs (spin-polarised): from 10 s (8 atoms, 384 k-points, 4 steps) to 19 s (8 atoms, 968 k-points, 4 steps) on 16 vCPUs (AMD EPYC), summing to 47 s.", "r²SCAN single point (8 atoms, 432 k-points, spin-polarised, light settings): 30 s on 4 vCPUs (AMD EPYC).", "r²SCAN relaxation (8 atoms, 392 k-points, spin-polarised, 6 steps): 57 s on 16 vCPUs (AMD EPYC).", "r²SCAN single point with band energies (4 atoms, 4,056 k-points, bands at 370 k-points, spin-polarised): 11 s on 16 vCPUs (AMD EPYC).", "r²SCAN single point with density of states (4 atoms, 2,662 k-points, spin-polarised): 21 s on 4 vCPUs (AMD EPYC).", "r²SCAN+SOC single point with density of states (4 atoms, 2,662 k-points): 24 s on 16 vCPUs (AMD EPYC).", "Together these used 55 vCPU-minutes."]}}